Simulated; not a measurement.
{"formula": "Tl2Rh2SnS6", "space_group": "P-31m", "property": "band gap", "method": {"name": "HSE06, without phonons or spin–orbit coupling, but for the values that name the coupling", "program": "dft", "known_error": "In our tests on 13 compounds of Ru, Rh or Os without moments, to which it gave under 2.3 eV, HSE06's gap was always wider than the measured one, by 0.35 eV on average."}, "notes": ["HSE06's band edges were sought on its k-mesh, at points where the ground state's bands lie at or near their edges, and where its own levels pointed to a narrower gap. So a place that symmetry doesn't fix is usually taken from those bands, and is only rough.", "The change that spin–orbit coupling makes to the gap is from HSE06 made self-consistent with it.", "Coordinates of k are in the reciprocal axes of the conventional cell."], "values": {"band_gap_eV": 1.06, "gap_type": "indirect", "valence_top_at": "A", "conduction_bottom_at": "near k = (0.33, 0.33, 0.38)", "least_direct_gap_eV": 1.35, "least_direct_gap_at": "near k = (0.34, 0.3, 0.32)", "band_gap_with_spin_orbit_eV": 0.98, "least_direct_gap_with_spin_orbit_eV": 1.27}, "structure": {"cell": {"a": 6.298, "c": 7.497}, "sites": [["Tl", "2c", "1/3", "2/3", 0], ["Rh", "2d", "1/3", "2/3", 0.5], ["Sn", "1b", 0, 0, 0.5], ["S", "6k", 0.3536, 0, 0.3308]], "relaxed_in": "r²SCAN", "starting_structure": "a calculated one from the Open Quantum Materials Database"}, "ground_state": {"method": "r²SCAN", "program": "dft", "energy_above_hull_meV_per_atom": 0, "band_gap_eV": 0.73, "band_gap_with_spin_orbit_eV": 0.65, "magnetic_order": "none"}, "run_times": {"this_property": ["HSE06 single point with band energies, 2 runs (11 atoms): 12 s (3×3×3 k-mesh, bands at 3 k-points) and 33 s (81 k-points, bands at 6 k-points) on 16 vCPUs.", "HSE06 single point (11 atoms, 81 k-points): 9 s on 16 vCPUs (AMD EPYC).", "HSE06+SOC single point with band energies (11 atoms, 3×3×3 k-mesh, bands at 3 k-points): 1.7 min on 16 vCPUs (Intel Xeon).", "Together these used 42 vCPU-minutes."]}}